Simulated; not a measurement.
{"formula": "BaGeS3", "space_group": "P2_1/c", "property": "relaxed structure and formation energy", "method": {"name": "r²SCAN+rVV10", "program": "dft"}, "notes": ["The hull is built from a list of measured and predicted phases of these elements, in the same method. Most of those were relaxed by a learned potential and then loosely by DFT, which in a few left the potential's cell as it was.", "A label such as S1 counts that element's sites, in the structure's order.", "A crystal with this formula and space group has been made, but this one began from another, predicted structure, and needn't have the same arrangement of atoms.", "The formation energy is relative to bcc Ba, diamond Ge and orthorhombic S₈.", "The gap in r²SCAN+rVV10 is typically 20 to 30% too narrow, by our tests."], "caution": "Some of these results are doubtful; see the notes after them.", "values": {"formation_energy_eV_per_atom": -1.314, "energy_above_hull_meV_per_atom": 37, "cohesive_energy_eV_per_atom": 4.42, "band_gap_eV": 2.27, "gap_is_direct": false, "least_direct_gap_eV": 2.39, "density_g_per_cm3": 4.09, "volume_Å3_per_atom": 24.88, "magnetic_order": "none", "dimensions_of_bonding": 3, "is_polar": false, "nearest_neighbours_Å": {"Ge–S": 2.16, "Ba–S": 3.21}, "neighbours": {"Ba": "10 S at 3.21 to 3.72 Å [1 more S at 4.12 Å]", "Ge": "4 S at 2.16 to 2.29 Å [GeS₄ tetrahedron, angles 93 to 116°]", "S1": "1 Ge at 2.18 Å and 4 Ba at 3.25 to 3.72 Å", "S2": "1 Ge at 2.16 Å and 3 Ba (1 at 3.24, 1 at 3.47 and 1 at 3.48 Å)", "S3": "2 Ge at 2.28 and 2.29 Å (87° apart) and 3 Ba (1 at 3.21, 1 at 3.58 and 1 at 3.64 Å)"}, "shortest_distances_of_other_pairs_Å": {"Ge–Ge": 3.16, "Ba–Ge": 3.98}, "lowest_mixture_of_other_formulas": [{"formula": "BaGe2S5", "space_group": "Fd-3m", "share_of_atoms": 0.533, "formation_energy_eV_per_atom": -1.003, "structure_is_from": "the Materials Project"}, {"formula": "Ba2GeS4", "space_group": "P2_1/m", "share_of_atoms": 0.467, "formation_energy_eV_per_atom": -1.738, "structure_is_by_analogy": true}], "energy_above_that_mixture_meV_per_atom": 32}, "measured": ["Measured on BaGeS3 (orthorhombic): density 3.8 g/cm³."], "structure": {"cell": {"a": 6.077, "b": 6.86, "c": 12.08, "beta": 98.88}, "sites": [["Ba", "4e", 0.1251, 0.1669, 0.1533], ["Ge", "4e", 0.4254, 0.6761, 0.0701], ["S", "4e", 0.0845, 0.7017, 0.1031], ["S", "4e", 0.3782, 0.078, 0.8598], ["S", "4e", 0.4207, 0.6221, 0.8825]], "relaxed_in": "r²SCAN+rVV10", "before_relaxation": {"source": "a calculated one from the Alexandria database", "space_group": "P2_1/c", "cell": {"a": 6.584, "b": 6.878, "c": 11.763, "beta": 93.85}, "sites": [["Ba", "4e", 0.1035, 0.2112, 0.1337], ["Ge", "4e", 0.4501, 0.6824, 0.073], ["S", "4e", 0.1302, 0.7226, 0.1163], ["S", "4e", 0.3203, 0.1008, 0.8781], ["S", "4e", 0.4366, 0.6266, 0.8795]]}}, "notes_on_the_results": {"notes": ["DFT reaches this structure both by itself and after a learned potential has taken the relaxation's first steps. No distortion of lower symmetry was looked for, except any that an order of spins or orbitals brings, so the crystal may be unstable against one.", "The crystal's relaxation moved far from the starting structure.", "Through its 10 S, Ba shares faces with 2 Ba, edges with 6 Ba and 4 Ge, and corners with 4 Ba and 5 Ge. Through its 4 S, Ge shares edges with 4 Ba and 1 Ge, and corners with 5 Ba.", "The crystal lies 37 meV per atom above another structure of this formula, one from the Materials Project in space group P2_1/c too but with its atoms arranged differently. That structure has a formation energy of −1.350 eV per atom and 26.6 Å³ per atom, and is listed with 40 atoms in its primitive cell. On its own mesh of k-points, that structure's gap is 2.8 eV in r²SCAN+rVV10.", "The Ba₂GeS₄ in the mixture lies 16 meV per atom below a measured form, which is in space group Pnma (COD 1538526).", "No moments survive from a start with parallel spins.", "The band gap is indirect, from the zone-boundary point k = (0.5, 0, 0) to Γ. The least direct gap lies at Γ. Here k is in the reciprocal axes of the conventional cell."], "on_the_method": {"known_error": "On compounds with a large volume per atom in our tests, it missed measured formation enthalpies by 0.06 eV per atom and volumes by 1.7% on average. Its competing phases and elements may have used any of our builds. Put on one zero, their energies agreed within 0.13 meV per atom in nine of ten, but about one magnetic run in fifty ended in another state."}}, "run_times": {"relaxation_and_ground_state": ["The learned potential PET-MAD, first guess at the structure, which DFT may not use (20 atoms): 21 s on 4 vCPUs (AMD EPYC).", "r²SCAN+rVV10 single point, 3 runs (20 atoms): from 9 s (18 k-points, spin-polarised) to 11 s (90 k-points) on 16 vCPUs (AMD EPYC), summing to 30 s.", "r²SCAN+rVV10 relaxation, 3 runs (20 atoms): from 6 s (18 k-points, 2 steps) to 13 s (12 k-points, 9 steps) on 16 vCPUs (AMD EPYC), summing to 31 s.", "r²SCAN+rVV10 single point with band energies, 2 runs (20 atoms, 24 k-points): 7 s (bands at 10 k-points) and 19 s (bands at 75 k-points) on 16 vCPUs (AMD EPYC).", "Together these used 25 vCPU-minutes."]}}